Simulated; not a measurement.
{"material": "TiZn₃ on β-Ga₂O₃(100)", "family": "contacts to zinc oxide and gallium oxide", "design": {"semiconductor": "beta-Ga2O3", "face": "(100)", "contact": "TiZn3"}, "name": "TiZn₃ on β-Ga₂O₃(100)", "semiconductor": "beta-Ga2O3", "semiconductor_face": "(100)", "contact": "TiZn3", "contact_structure": "relaxed from COD 1527931", "contact_space_group": "Pm-3m", "spin": "none, so any magnetic order is left out", "terminating_element": null, "segregated_element": null, "method": "Periodic cells of alternating semiconductor and contact, each with two interfaces and its own orientation of the contact, which takes the strain. The learned potential PET-MAD chose each cell's endings and arrangement. The DFT code then relaxed all but the semiconductor's middle in r²SCAN (PAW, 480 eV). A barrier joins r²SCAN's Fermi level to the bulk's HSE06 band edges through the electrostatic potential in that middle. It and the interface energy are means of the cell's two interfaces. The interface energy is against the bulk semiconductor and the strained contact, whose strain energy is the learned potential's, at the chemical potentials given, which are in the middle of any range that is left free, and against the pure element for any added atoms. That with no reservoir has each cell at the potentials that favour it least, of those that the two crystals allow. A relaxation has settled once its forces are under 0.12 eV/Å and the next step promises under 0.03 eV, or once they are under 0.35 eV/Å and two steps have gained under 0.03 eV.", "check_against_measurements": {"summary": "This method failed its comparison with measurements on such contacts. Against published electron barriers of 28 contacts on ZnO and β-Ga₂O₃, it was 0.57 eV off (root mean square), and 0.28 eV too low on average. The difference between two contacts was 0.75 eV off, which is worse than the 0.25 eV of predicting none, as it makes barriers vary with the metal far more than measured ones do. Compounds and interface energies are unchecked. That comparison came before the search was made to favour stoichiometric faces, and a rerun of most of its cases was still worse than predicting none. The calculated gaps of ZnO and β-Ga₂O₃ are only 2.50 and 4.19 eV, against a measured 3.35 (as quoted in Allen's thesis, University of Canterbury, 2008) and 4.88 (as quoted by Mock et al., Physical Review B 96, 245205, 2017), so hole barriers are probably too low. So these values are this method's, and aren't known to be a real contact's.", "properties": {}}, "notes": ["every interface is clean and at 0 K; the search lets the outer 3 to 4 Å of each crystal mix, which for a reactive metal can take up most or all of the contact, as that may be only 11 Å thick", "the search is short and can miss the lowest arrangement, and the barriers have no image lowering or band bending", "the k-mesh is shifted to leave out the zone's centre, so states at a band's very edge aren't sampled; a negative barrier means that the Fermi level lies in the band, and its size is rough", "in choosing the cells, any more or less O than a stoichiometric face has was priced at whichever end of the semiconductor's range of chemical potentials favours it least"], "caution": "Some of these results are doubtful; see the notes after them.", "electron_barrier_eV": 0.31, "hole_barrier_eV": 3.88, "hse06_band_gap_eV": 4.19, "interface_energy_J_per_m2": -1.89, "interface_energy_with_no_reservoir_J_per_m2": -0.19, "values_are": "means over the cells", "cells_without_a_result": 0, "barrier_standard_error_eV": 0.27, "barrier_standard_error_is": "from the 0.27 eV by which such a contact's cells usually scatter", "chemical_potentials_against_the_elements_eV": {"Ga": -2.61, "O": -1.74, "Ti": -0.45, "Zn": -0.15}, "cells": [{"contact_face": "(100)", "contact_strains_percent": [-0.9, -5.3], "area_angstrom2": 70.6, "formula": "Ga70O112Ti20Zn41", "electron_barrier_eV": 0.31, "hole_barrier_eV": 3.88, "interface_energy_J_per_m2": -1.89, "rough_electron_barriers_at_the_semiconductors_upper_and_lower_faces_from_the_field_in_its_middle_eV": [0.44, 0.19], "k_mesh": [4, 4, 1], "largest_force_eV_per_angstrom": 0.32, "relaxation_settled": true, "thickest_mixed_layer_angstrom": 3.3, "contact_atoms": 61, "contact_atoms_over_3.6_angstrom_from_the_semiconductors": 22, "structure_from_the_learned_potential": {"lattice_angstrom": [[6.077, 5.808, 0.0], [-6.077, 5.808, 0.0], [-3.871, -0.073, 39.99]], "species": ["Zn", "Zn", "Zn", "Zn", "Zn", "Zn", "Zn", "Zn", "Zn", "Zn", "Ga", "Ga", "Zn", "Ti", "Ti", "Ti", "Ti", "Ti", "O", "O", "O", "O", "O", "O", "O", "O", "O", "O", "O", "O", "O", "O", "O", "O", "Ga", "Ga", "Ga", "Ga", "Ga", "Ga", "Ga", "Ga", "O", "O", "O", "O", "O", "O", "O", "O", "Ga", "Ga", "Ga", "Ga", "Ga", "Ga", "Ga", "Ga", "O", "O", "O", "O", "O", "O", "O", "O", "O", "O", "O", "O", "O", "O", "O", "O", "Ga", "Ga", "Ga", "Ga", "Ga", "Ga", "Ga", "Ga", "O", "O", "O", "O", "O", "O", "O", "O", "Ga", "Ga", "Ga", "Ga", "Ga", "Ga", "Ga", "Ga", "O", "O", "O", "O", "O", "O", "O", "O", "O", "O", "O", "O", "O", "O", "O", "O", "Ga", "Ga", "Ga", "Ga", "Ga", "Ga", "Ga", "Ga", "O", "O", "O", "O", "O", "O", "O", "O", "Ga", "Ga", "Ga", "Ga", "Ga", "Ga", "Ga", "Ga", "O", "O", "O", "O", "O", "O", "O", "O", "O", "O", "O", "O", "O", "O", "O", "O", "Ga", "Ga", "Ga", "Ga", "Ga", "Ga", "Ga", "Ga", "O", "O", "O", "O", "O", "O", "O", "O", "Ga", "Ga", "Ga", "Ga", "Ga", "Ga", "Ga", "Ga", "O", "O", "O", "O", "O", "O", "O", "O", "O", "O", "O", "O", "O", "O", "O", "O", "Ti", "Ti", "Ti", "Ti", "Ga", "Ga", "Ti", "Ga", "Ga", "Zn", "Zn", "Zn", "Zn", "Zn", "Zn", "Zn", "Zn", "Zn", "Zn", "Ti", "Ti", "Ti", "Ti", "Ti", "Zn", "Zn", "Zn", "Zn", "Zn", "Zn", "Zn", "Zn", "Zn", "Zn", "Zn", "Zn", "Zn", "Zn", "Zn", "Ti", "Ti", "Ti", "Ti", "Ti", "Zn", "Zn", "Zn", "Zn", "Zn"], "cartesian_positions_angstrom": [[1.275, 8.171, -16.043], [-0.05, 4.898, -15.902], [4.773, 6.67, -15.975], [-1.456, 7.104, -15.979], [0.157, 10.446, -15.85], [-2.257, 3.276, -15.859], [-3.554, 5.444, -15.818], [2.156, 2.095, -15.868], [-2.18, 9.718, -15.81], [2.332, 5.923, -15.806], [0.064, 2.671, -14.894], [0.021, 7.209, -13.999], [1.694, 9.582, -13.902], [1.671, 4.443, -13.247], [-1.259, 10.312, -13.131], [-1.546, 4.58, -13.117], [4.399, 7.274, -13.107], [-4.374, 7.036, -13.081], [-3.052, 5.766, -13.084], [3.226, 5.718, -13.048], [-0.108, 0.167, -12.954], [0.067, 5.627, -12.904], [-0.043, 8.796, -12.886], [2.824, 2.923, -12.858], [-2.839, 3.003, -12.854], [-0.073, 2.952, -12.771], [-1.516, 10.083, -11.088], [1.521, 1.542, -11.06], [1.55, 4.25, -11.058], [-1.539, 4.308, -11.038], [-1.542, 1.614, -11.039], [1.545, 7.422, -10.98], [1.493, 10.008, -10.947], [-1.508, 7.471, -10.938], [0.05, 8.641, -10.847], [-2.99, 8.698, -10.837], [-3.122, 2.943, -10.812], [0.003, 2.961, -10.806], [1.527, 5.846, -10.048], [4.551, 5.83, -10.019], [-1.516, 5.893, -10.003], [-4.565, 5.763, -9.997], [3.04, 5.83, -9.012], [0.015, 5.815, -9.013], [-0.016, 0.08, -9.008], [-3.042, 5.868, -8.998], [3.028, 2.924, -8.934], [0.004, 2.902, -8.933], [-0.006, 8.723, -8.912], [-3.017, 2.902, -8.908], [1.519, 8.731, -7.864], [-1.523, 8.733, -7.862], [1.525, 2.929, -7.85], [-1.512, 2.928, -7.84], [3.036, 5.744, -7.038], [0.005, 5.75, -7.041], [-0.004, 11.551, -7.035], [-3.037, 5.746, -7.036], [-4.558, 4.544, -7.024], [4.554, 4.538, -7.007], [-1.512, 4.541, -7.001], [1.519, 4.535, -6.995], [1.523, 7.145, -6.906], [-1.521, 7.147, -6.907], [-4.56, 7.152, -6.901], [4.562, 7.147, -6.899], [-3.04, 5.959, -5.072], [0.002, 0.15, -5.071], [0.0, 5.962, -5.07], [3.039, 5.96, -5.071], [-3.038, 8.578, -4.931], [0.0, 2.77, -4.931], [0.0, 8.578, -4.931], [3.038, 8.578, -4.931], [-1.519, 7.369, -4.864], [1.519, 1.561, -4.864], [1.519, 7.369, -4.864], [-1.519, 1.561, -4.864], [-3.038, 4.38, -4.054], [0.0, 10.188, -4.054], [0.0, 4.38, -4.054], [3.038, 4.38, -4.054], [-1.519, 4.423, -3.02], [-4.557, 4.423, -3.02], [1.519, 4.423, -3.02], [4.557, 4.423, -3.02], [-1.519, 7.234, -2.931], [-4.557, 7.234, -2.931], [1.519, 7.234, -2.931], [4.557, 7.234, -2.931], [0.0, 7.276, -1.897], [-3.038, 7.276, -1.897], [3.038, 7.276, -1.897], [0.0, 1.469, -1.897], [-1.519, 4.288, -1.087], [1.519, 10.096, -1.087], [1.519, 4.288, -1.087], [-1.519, 10.096, -1.087], [0.0, 3.079, -1.02], [-3.038, 3.079, -1.02], [3.038, 3.079, -1.02], [0.0, 8.886, -1.02], [0.0, 5.69, -0.913], [-3.038, 5.69, -0.913], [3.038, 5.69, -0.913], [0.0, 11.498, -0.913], [-1.519, 4.504, 0.913], [-4.557, 4.504, 0.913], [1.519, 4.504, 0.913], [4.557, 4.504, 0.913], [-1.519, 7.116, 1.02], [-4.557, 7.116, 1.02], [1.519, 7.116, 1.02], [4.557, 7.116, 1.02], [0.0, 5.907, 1.087], [-3.038, 5.907, 1.087], [3.038, 5.907, 1.087], [0.0, 0.099, 1.087], [-1.519, 2.918, 1.897], [1.519, 8.726, 1.897], [1.519, 2.918, 1.897], [-1.519, 8.726, 1.897], [0.0, 2.961, 2.931], [-3.038, 2.961, 2.931], [3.038, 2.961, 2.931], [0.0, 8.769, 2.931], [0.0, 5.772, 3.02], [-3.038, 5.772, 3.02], [3.038, 5.772, 3.02], [0.0, 11.58, 3.02], [1.519, 5.814, 4.054], [-1.519, 5.814, 4.054], [4.557, 5.814, 4.054], [-4.557, 5.814, 4.054], [0.0, 2.826, 4.864], [3.038, 8.634, 4.864], [-3.038, 8.634, 4.864], [0.0, 8.634, 4.864], [1.519, 1.616, 4.931], [-1.519, 1.616, 4.931], [-1.519, 7.424, 4.931], [1.519, 7.424, 4.931], [1.519, 4.232, 5.066], [-1.519, 4.231, 5.064], [-1.519, 10.04, 5.065], [1.519, 10.039, 5.064], [-0.0, 3.048, 6.9], [3.045, 3.048, 6.898], [-3.039, 3.045, 6.901], [0.001, 8.855, 6.901], [-0.003, 11.462, 6.978], [3.04, 5.655, 6.985], [-3.037, 5.654, 6.978], [0.001, 5.651, 6.99], [1.522, 4.451, 7.036], [4.557, 4.45, 7.038], [-1.522, 4.449, 7.035], [-4.559, 4.452, 7.035], [-3.029, 7.263, 7.837], [-0.002, 1.453, 7.836], [3.034, 7.263, 7.847], [0.005, 7.263, 7.844], [-4.554, 7.263, 8.887], [4.557, 7.259, 8.903], [-1.514, 7.258, 8.904], [1.518, 7.258, 8.908], [1.53, 4.355, 9.002], [-1.512, 10.179, 9.012], [1.514, 10.179, 9.0], [-1.531, 4.364, 9.004], [3.046, 4.371, 10.033], [0.001, 4.367, 10.002], [0.004, 10.163, 10.033], [-3.048, 4.376, 10.026], [1.526, 1.593, 10.776], [-1.54, 1.61, 10.798], [-1.505, 7.368, 10.808], [1.516, 7.36, 10.82], [-3.022, 8.568, 10.944], [-0.002, 2.766, 10.926], [0.011, 8.562, 10.957], [3.028, 5.958, 11.044], [-0.008, 5.921, 11.053], [0.042, 0.139, 11.055], [-3.063, 5.963, 11.047], [3.012, 8.586, 10.95], [1.546, 4.469, 12.81], [4.562, 7.147, 12.798], [4.598, 4.558, 12.787], [-4.561, 7.192, 12.857], [-1.469, 7.092, 12.846], [-1.625, 4.505, 12.9], [1.5, 7.085, 12.892], [-4.56, 4.568, 13.029], [3.076, 5.749, 13.128], [-0.011, 5.643, 13.133], [-3.049, 5.792, 13.114], [-0.009, -0.009, 13.069], [-1.511, 2.906, 13.968], [-1.508, 8.754, 13.846], [1.549, 2.988, 13.956], [1.428, 8.662, 13.986], [-0.202, 1.894, 16.01], [-0.008, 4.333, 15.826], [-4.168, 6.594, 15.76], [-1.764, 5.968, 15.871], [2.387, 4.852, 15.832], [3.177, 7.743, 15.821], [4.693, 5.571, 15.854], [-0.094, 9.181, 15.94], [0.728, 6.722, 16.066], [-2.549, 8.402, 16.019], [-3.686, 4.29, 15.993], [2.834, 6.354, 18.067], [1.56, 2.855, 17.849], [0.444, 11.023, 17.899], [-0.842, 7.504, 18.079], [-1.935, 3.936, 17.97], [-0.836, 1.626, 18.392], [-2.015, 9.868, 18.024], [-3.2, 6.3, 18.152], [1.612, 8.649, 17.966], [0.436, 5.208, 18.235], [4.658, 5.671, 20.049], [-2.649, 8.106, 19.991], [-3.844, 4.565, 20.014], [1.038, 6.955, 20.052], [-0.176, 3.46, 20.03], [3.416, 8.103, 20.061], [2.246, 4.597, 20.018], [-4.988, 6.894, 20.001], [-0.162, 9.249, 19.99], [-1.463, 5.722, 20.053], [2.906, 6.345, 22.074], [1.625, 2.871, 21.993], [0.404, 10.941, 22.044], [-0.823, 7.487, 21.987], [-2.006, 3.993, 22.133], [-0.754, 1.677, 21.803], [-2.038, 9.806, 21.962], [-3.264, 6.327, 22.037], [1.627, 8.636, 22.039], [0.417, 5.183, 21.91]]}, "structure_relaxed_in_r2scan": {"lattice_angstrom": [[6.077, 5.808, 0.0], [-6.077, 5.808, 0.0], [-3.165, 0.293, 39.983]], "species": ["Zn", "Zn", "Zn", "Zn", "Zn", "Zn", "Zn", "Zn", "Zn", "Zn", "Ga", "Ga", "Zn", "Ti", "Ti", "Ti", "Ti", "Ti", "O", "O", "O", "O", "O", "O", "O", "O", "O", "O", "O", "O", "O", "O", "O", "O", "Ga", "Ga", "Ga", "Ga", "Ga", "Ga", "Ga", "Ga", "O", "O", "O", "O", "O", "O", "O", "O", "Ga", "Ga", "Ga", "Ga", "Ga", "Ga", "Ga", "Ga", "O", "O", "O", "O", "O", "O", "O", "O", "O", "O", "O", "O", "O", "O", "O", "O", "Ga", "Ga", "Ga", "Ga", "Ga", "Ga", "Ga", "Ga", "O", "O", "O", "O", "O", "O", "O", "O", "Ga", "Ga", "Ga", "Ga", "Ga", "Ga", "Ga", "Ga", "O", "O", "O", "O", "O", "O", "O", "O", "O", "O", "O", "O", "O", "O", "O", "O", "Ga", "Ga", "Ga", "Ga", "Ga", "Ga", "Ga", "Ga", "O", "O", "O", "O", "O", "O", "O", "O", "Ga", "Ga", "Ga", "Ga", "Ga", "Ga", "Ga", "Ga", "O", "O", "O", "O", "O", "O", "O", "O", "O", "O", "O", "O", "O", "O", "O", "O", "Ga", "Ga", "Ga", "Ga", "Ga", "Ga", "Ga", "Ga", "O", "O", "O", "O", "O", "O", "O", "O", "Ga", "Ga", "Ga", "Ga", "Ga", "Ga", "Ga", "Ga", "O", "O", "O", "O", "O", "O", "O", "O", "O", "O", "O", "O", "O", "O", "O", "O", "Ti", "Ti", "Ti", "Ti", "Ga", "Ga", "Ti", "Ga", "Ga", "Zn", "Zn", "Zn", "Zn", "Zn", "Zn", "Zn", "Zn", "Zn", "Zn", "Ti", "Ti", "Ti", "Ti", "Ti", "Zn", "Zn", "Zn", "Zn", "Zn", "Zn", "Zn", "Zn", "Zn", "Zn", "Zn", "Zn", "Zn", "Zn", "Zn", "Ti", "Ti", "Ti", "Ti", "Ti", "Zn", "Zn", "Zn", "Zn", "Zn"], "cartesian_positions_angstrom": [[0.741, 8.108, -16.028], [-0.546, 4.12, -15.776], [4.051, 6.467, -15.891], [-1.517, 6.368, -15.677], [-0.509, 10.282, -15.893], [-2.799, 3.045, -15.854], [-4.218, 5.137, -15.836], [2.543, 1.712, -16.31], [-2.873, 9.773, -15.587], [1.552, 5.774, -15.707], [0.246, 1.634, -15.517], [-0.071, 7.022, -13.867], [1.539, 9.417, -13.831], [1.734, 4.647, -13.034], [-1.545, 10.233, -13.137], [-1.715, 4.75, -13.09], [4.601, 7.339, -13.191], [-4.691, 6.991, -13.01], [-3.209, 5.837, -13.036], [3.213, 5.821, -12.798], [-0.128, 0.092, -12.832], [0.012, 5.562, -12.689], [-0.109, 8.739, -12.877], [2.941, 3.133, -12.775], [-2.792, 3.034, -12.878], [0.069, 2.826, -12.728], [-1.494, 10.063, -10.989], [1.542, 1.572, -10.979], [1.55, 4.264, -10.927], [-1.561, 4.307, -10.99], [-1.527, 1.646, -10.988], [1.535, 7.441, -10.923], [1.51, 9.999, -10.911], [-1.509, 7.46, -10.878], [0.033, 8.677, -10.873], [-2.984, 8.684, -10.813], [-3.096, 2.924, -10.849], [-0.01, 2.989, -10.801], [1.529, 5.88, -9.983], [4.563, 5.85, -10.026], [-1.514, 5.881, -9.974], [-4.556, 5.766, -9.991], [3.062, 5.851, -8.97], [0.008, 5.826, -8.955], [-0.006, 0.077, -8.978], [-3.042, 5.856, -8.956], [3.036, 2.918, -8.883], [0.003, 2.923, -8.897], [0.003, 8.724, -8.886], [-3.014, 2.911, -8.89], [1.528, 8.736, -7.869], [-1.508, 8.735, -7.854], [1.524, 2.931, -7.842], [-1.515, 2.93, -7.839], [3.048, 5.74, -7.034], [0.008, 5.743, -7.024], [0.003, 11.546, -7.037], [-3.035, 5.738, -7.027], [-4.554, 4.534, -6.972], [4.564, 4.532, -6.959], [-1.51, 4.532, -6.95], [1.527, 4.533, -6.954], [1.527, 7.148, -6.874], [-1.52, 7.145, -6.868], [-4.563, 7.151, -6.869], [4.565, 7.149, -6.866], [-3.034, 5.968, -5.038], [0.008, 0.159, -5.039], [0.008, 5.97, -5.036], [3.045, 5.969, -5.039], [-3.038, 8.578, -4.931], [0.0, 2.77, -4.931], [0.0, 8.578, -4.931], [3.038, 8.578, -4.931], [-1.519, 7.369, -4.864], [1.519, 1.561, -4.864], [1.519, 7.369, -4.864], [-1.519, 1.561, -4.864], [-3.038, 4.38, -4.054], [0.0, 10.188, -4.054], [0.0, 4.38, -4.054], [3.038, 4.38, -4.054], [-1.519, 4.423, -3.02], [-4.557, 4.423, -3.02], [1.519, 4.423, -3.02], [4.557, 4.423, -3.02], [-1.519, 7.234, -2.931], [-4.557, 7.234, -2.931], [1.519, 7.234, -2.931], [4.557, 7.234, -2.931], [0.0, 7.276, -1.897], [-3.038, 7.276, -1.897], [3.038, 7.276, -1.897], [0.0, 1.469, -1.897], [-1.519, 4.288, -1.087], [1.519, 10.096, -1.087], [1.519, 4.288, -1.087], [-1.519, 10.096, -1.087], [0.0, 3.079, -1.02], [-3.038, 3.079, -1.02], [3.038, 3.079, -1.02], [0.0, 8.886, -1.02], [0.0, 5.69, -0.913], [-3.038, 5.69, -0.913], [3.038, 5.69, -0.913], [0.0, 11.498, -0.913], [-1.519, 4.504, 0.913], [-4.557, 4.504, 0.913], [1.519, 4.504, 0.913], [4.557, 4.504, 0.913], [-1.519, 7.116, 1.02], [-4.557, 7.116, 1.02], [1.519, 7.116, 1.02], [4.557, 7.116, 1.02], [0.0, 5.907, 1.087], [-3.038, 5.907, 1.087], [3.038, 5.907, 1.087], [0.0, 0.099, 1.087], [-1.519, 2.918, 1.897], [1.519, 8.726, 1.897], [1.519, 2.918, 1.897], [-1.519, 8.726, 1.897], [0.0, 2.961, 2.931], [-3.038, 2.961, 2.931], [3.038, 2.961, 2.931], [0.0, 8.769, 2.931], [0.0, 5.772, 3.02], [-3.038, 5.772, 3.02], [3.038, 5.772, 3.02], [0.0, 11.58, 3.02], [1.519, 5.814, 4.054], [-1.519, 5.814, 4.054], [4.557, 5.814, 4.054], [-4.557, 5.814, 4.054], [0.0, 2.826, 4.864], [3.038, 8.634, 4.864], [-3.038, 8.634, 4.864], [0.0, 8.634, 4.864], [1.519, 1.616, 4.931], [-1.519, 1.616, 4.931], [-1.519, 7.424, 4.931], [1.519, 7.424, 4.931], [1.518, 4.224, 5.033], [-1.521, 4.224, 5.032], [-1.521, 10.03, 5.032], [1.517, 10.03, 5.032], [-0.004, 3.046, 6.868], [3.043, 3.043, 6.869], [-3.045, 3.042, 6.87], [-0.002, 8.848, 6.873], [-0.004, 11.459, 6.931], [3.04, 5.656, 6.939], [-3.045, 5.658, 6.935], [-0.004, 5.653, 6.948], [1.521, 4.454, 7.026], [4.556, 4.448, 7.036], [-1.529, 4.453, 7.028], [-4.561, 4.449, 7.037], [-3.037, 7.256, 7.837], [-0.004, 1.443, 7.82], [3.026, 7.255, 7.839], [-0.002, 7.255, 7.845], [-4.564, 7.257, 8.855], [4.556, 7.259, 8.859], [-1.522, 7.245, 8.88], [1.513, 7.246, 8.88], [1.534, 4.351, 8.956], [-1.512, 10.164, 8.977], [1.511, 10.175, 8.974], [-1.546, 4.363, 8.964], [3.046, 4.352, 10.019], [-0.002, 4.343, 9.952], [-0.002, 10.149, 10.027], [-3.055, 4.371, 10.027], [1.508, 1.546, 10.784], [-1.536, 1.565, 10.778], [-1.518, 7.336, 10.817], [1.527, 7.322, 10.832], [-3.043, 8.536, 10.873], [-0.008, 2.757, 10.873], [0.018, 8.525, 10.896], [3.025, 5.956, 10.966], [-0.017, 5.888, 10.994], [0.037, 0.142, 10.988], [-3.07, 5.96, 11.017], [3.018, 8.564, 10.891], [1.584, 4.456, 12.807], [4.566, 7.115, 12.728], [4.577, 4.477, 12.563], [-4.587, 7.182, 12.839], [-1.482, 7.09, 12.812], [-1.675, 4.52, 12.901], [1.513, 7.039, 12.845], [-4.528, 4.556, 13.008], [3.126, 5.689, 13.114], [-0.015, 5.52, 13.054], [-3.083, 5.819, 13.164], [-0.058, -0.096, 13.085], [-1.358, 2.878, 13.914], [-1.432, 8.781, 13.777], [1.485, 2.976, 13.976], [1.432, 8.634, 13.936], [-0.516, 1.978, 16.308], [-0.017, 4.378, 15.81], [-4.41, 6.712, 15.803], [-1.783, 6.033, 15.926], [2.38, 4.865, 15.895], [3.109, 7.929, 15.708], [4.686, 5.588, 15.566], [-0.108, 9.202, 15.946], [0.799, 6.814, 16.052], [-2.586, 8.402, 15.93], [-3.77, 4.442, 16.078], [3.064, 6.53, 17.957], [1.557, 2.915, 17.797], [0.374, 11.161, 17.862], [-0.827, 7.583, 18.052], [-1.853, 4.008, 17.926], [-0.727, 1.776, 18.697], [-2.038, 9.904, 17.949], [-3.195, 6.364, 18.111], [1.651, 8.774, 18.043], [0.56, 5.336, 18.155], [4.647, 5.605, 19.968], [-2.582, 8.194, 20.028], [-3.788, 4.705, 20.036], [1.099, 7.023, 20.011], [-0.021, 3.719, 20.027], [3.339, 8.283, 20.019], [2.302, 4.665, 20.016], [-4.799, 6.99, 20.023], [-0.088, 9.328, 20.002], [-1.405, 5.823, 20.064], [2.995, 6.481, 22.034], [1.491, 2.846, 22.226], [0.442, 11.168, 22.093], [-0.705, 7.584, 22.008], [-1.855, 3.996, 22.216], [-0.779, 1.748, 21.312], [-2.009, 9.888, 21.934], [-3.128, 6.381, 22.067], [1.692, 8.795, 22.02], [0.552, 5.305, 21.942]]}}], "notes_on_the_results": {"notes": ["in cell 1 one or more of the contact's atoms have at least four O neighbours, as in their oxide, which the mixed layer's thickness can miss; the barrier is that of this reacted interface", "in cell 1 the two interfaces together hold much more O than the semiconductor's formula gives, as the search could add and remove atoms; a real contact with less O to draw on could have another barrier", "at electron barriers under 0.31 eV the Fermi level is inside r²SCAN's own conduction band, whose electrons may hold the barrier up", "in its cell the two crystals have mixed, so the interface isn't abrupt: the barrier there is that of the mixed layer found, and not of the contact's own crystal and face, and the interface energy includes the heat of that reaction, as far as this thin cell and short search let it go", "the search could add or remove atoms at the chemical potentials given, as if from a reservoir, and the interface energy includes what that gained; had the two crystals been their only source, with pure elements left over, the same cells would give −0.19 J/m², or less if those elements reacted in turn", "the valence edge is the highest level on the k-mesh, without spin–orbit coupling, so the gap and the hole barrier may be a little over this method's converged values"]}, "run_times": ["structure search with the learned potential PET-MAD, 3 runs (153 to 250 atoms): 1,383 to 1,515 s each on 16 vCPUs (AMD EPYC).", "r²SCAN relaxation (243 atoms): 965 s on 16 vCPUs (AMD EPYC).", "r²SCAN single point (243 atoms): 1,216 s on 60 vCPUs (AMD EPYC)."]}